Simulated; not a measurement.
{"formula": "NaInSe2", "space_group": "R-3m", "property": "relaxed structure and ground state", "method": {"name": "LAK", "program": "VASP 6.6.1", "in_general": "The crystal is relaxed with density functional theory in VASP, a plane-wave PAW code, using LAK, a meta-GGA functional, with spin. DFT starts from a learned potential's guess (PET-MAD or PET-OMat) where that lies near the starting structure, and from the starting structure too where the guess goes far. A few collinear magnetic orders are tried wherever a moment survives, and the relaxation keeps the starting symmetry unless such an order lowers it. All this is at 0 K, for perfectly ordered crystals, without zero-point energy, spin–orbit coupling, a Hubbard U or long-range dispersion forces. VASP gives the energies, forces and stresses, and our own optimiser moves the atoms and the cell, with the stress corrected for the finite cutoff."}, "structure": {"cell": {"a": 4.049, "c": 20.852}, "sites": [["Na", "3a", 0, 0, 0], ["In", "3b", 0, 0, 0.5], ["Se", "6c", 0, 0, 0.2415]], "relaxed_in": "LAK", "starting_structure": "a measured one from the Crystallography Open Database", "before_relaxation": {"space_group": "R-3m", "cell": {"a": 3.972, "c": 20.89}, "sites": [["Na", "3a", 0, 0, 0], ["In", "3b", 0, 0, 0.5], ["Se", "6c", 0, 0, 0.24]]}}, "values": {"volume_Å3_per_atom": 24.67, "density_g_per_cm3": 4.98, "formation_energy_eV_per_atom": -0.994, "band_gap_eV": 1.7, "least_direct_gap_eV": 1.93, "magnetic_order": "none"}, "measured": ["Measured at an unlisted temperature: a = 3.972 Å and c = 20.890 Å (Hoppe et al., Zeitschrift für anorganische und allgemeine Chemie 309, 49, 1961; COD 1537426). The relaxed volume is 3.7% larger. In the measured cell, the relaxed fractional coordinates put every atom within 0.04 Å of its measured place."], "notes_on_the_results": {"notes": ["Relaxed NaInSe₂: space group R-3m, 4 atoms in the primitive cell, 24.67 Å³ per atom, 4.98 g/cm³", "Neighbours: Na has 6 Se at 3.02 Å [NaSe₆ octahedron, angles 84 to 96°]. In has 6 Se at 2.81 Å [InSe₆ octahedron]. Se has 3 In at 2.81 Å and 3 Na at 3.02 Å.", "Formation energy: −0.994 eV per atom, from bcc Na (space group Im-3m), tetragonal In (space group I4/mmm) and trigonal Se (space group P3_121).", "Magnetism: no moments survive from a start with parallel spins.", "Band gap (LAK): 1.70 eV, indirect, from a point near k = (0, 0.13, 0.99) to the zone-boundary point k = (0, 0.5, 1). The least direct gap is 1.93 eV, at the zone-boundary point k = (0, 0.5, 1). Here k is in the reciprocal axes of the conventional cell."]}, "run_times": {"this_calculation": ["VASP, LAK single point, 2 runs (4 atoms): 68 s (64 k-points, spin-polarised, light settings) and 2.1 min (242 k-points) on 4 vCPUs.", "The learned potential PET-OMat, finite-difference Hessian to precondition DFT's relaxation (4 atoms): 7 s on 4 vCPUs (AMD EPYC).", "VASP, LAK relaxation (4 atoms, 64 k-points, 3 steps): 2.8 min on 4 vCPUs (Intel Xeon).", "VASP, LAK single point with band energies (4 atoms, 108 k-points, bands at 97 k-points): 5.4 min on 4 vCPUs (AMD EPYC).", "Together these used 46 vCPU-minutes."]}}